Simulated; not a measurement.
{"material": "amorphous SiO₂/largely crystalline HfO₂ with an oxide layer of 75% Sc and 25% Gd", "family": "dipole layers between amorphous silica and largely crystalline hafnia", "design": {"dopant": "Sc", "codopant": "Gd", "share": 25}, "added_cations_1e14_per_cm2": {"Gd": 1.81, "Sc": 5.44}, "method": "Learned potentials made this structure. NEP89 quenched the two films, and PET-MAD relaxed them, and then, with every mass set to 25 u, melted the middle of the stack at 5000 K, held it at 3200 K for 4.5 ps, cooled it to 1400 K in 9 ps and then to 100 K, and relaxed it. r²SCAN in VASP at 420 eV (PAW, Γ point, dipole correction) then relaxed it for up to 12 steps, towards 0.12 eV/Å. Atoms tagged 0 stayed where the potentials put them, and those tagged 2 moved as one body. A threshold shift is the vacuum step of a blank, which is the same stack with a layer of HfO₂, less this stack's. The learned potential is poor for open 4f shells, so it melted Y in place of Gd, and only the DFT relaxation tells the two apart. There Gd is trivalent, with its 4f electrons held in the core, so their levels are left out of the gap. Our DFT code has no PAW file of Eu, Gd or Yb with 4f in the core, so VASP calculated these cells. The undoped ones are our DFT code's.", "check_against_measurements": "This method missed its check: for six elements, differences between mean shifts were 0.32 V off, where 0.25 was allowed and predicting no change gives 0.44. That supports a large change's direction, and not its size. The other quantities are unchecked. Measured with Gd alone, in other stacks: about −0.35 V from a cap of unknown dose, though +0.11 V without the gate's silicon overlayer (Caraveo-Frescas et al., Applied Physics Letters, 2012). Measured with Sc alone, in other stacks: −0.05 V for a whole film of its oxide, with fixed charge taken out (Adachi et al., ECS Transactions 11(4), 157, 2007).", "limits": "There is no silicon channel, gate metal or fixed charge, and the layer was put at the interface by hand. The potentials have no explicit long-range electrostatics. PET-MAD's energies favour large dipoles more than r²SCAN's do, so it probably exaggerates differences between layers. The slab's free faces can set its gap. The melt's height is fixed by an assumed volume for each oxide, which the added thickness mostly repeats.", "note": "This is one small glass. Its step scatters from glass to glass by 0.6 to 1.2 V, depending on the layer, so only the mean of many is a prediction. A state's shares are of its weight inside VASP's PAW spheres, and another division would give other shares.", "zero_of_the_shifts": "The blank only adds HfO₂ to HfO₂, which should shift nothing, yet its vacuum step lies 0.26 ± 0.05 V from that of the stack with no layer, for an unknown cause. So the zero of these shifts is unsure by about that much, and those from the blank were mostly more negative than the measured ones.", "threshold_shift_of_all_cells_V": {"mean": -0.302, "standard_error": 0.073, "cells": 128, "mean_from_the_stack_with_no_layer": -0.037}, "r2SCAN": {"vacuum_step_hafnia_less_silica_eV": 0.322, "slab_gap_eV": 3.205, "highest_filled_state_shares": {"O": 0.93, "Si": 0.0, "Hf": 0.05, "Gd": 0.0, "Sc": 0.01}, "lowest_empty_state_shares": {"O": 0.11, "Si": 0.02, "Hf": 0.0, "Gd": 0.07, "Sc": 0.8}, "threshold_shift_V": -1.945, "largest_force_left_eV_per_angstrom": 0.107, "dopants": {"Gd": {"effective_coordination_number": 4.54, "oxygen_bond_angstrom": 2.262, "share_of_its_oxygens_on_Si": 0.7, "share_of_its_oxygens_on_Hf": 0.5}, "Sc": {"effective_coordination_number": 4.27, "oxygen_bond_angstrom": 2.038, "share_of_its_oxygens_on_Si": 0.7, "share_of_its_oxygens_on_Hf": 0.26}}, "Si_O_Si_bridges": 39, "oxygens_on_one_Si": 18, "O_O_bonds": 0}, "structure_from_the_learned_potentials": {"cell_angstrom": [10.5, 10.5, 29.0], "elements": "O Si O Si O O O Si Si Si Si O O O O O O O Si O O O O O O O O Si Si O O O Si Si Si Si O O O O O Si O Si Si O O Si O O O Si Si Si O O Si O O O O O O O O O O Si Si O O Si O O O O Hf O Hf O Hf O O O O O O O Hf O O O O Hf O Hf Hf Hf Hf Hf O O O O O O O O Hf Hf O O O O O O O O Hf Hf O O Hf O Hf O O Hf O Hf O Hf O O Hf O Hf O Hf Hf O Hf O O O O O O Gd O Sc O Sc O O Sc Gd O Sc O Sc Sc O O", "tags": "11100011011101111000110011011101001011001111000111100000000100000100000112211211111112122112122122112222121111211122211212222222211211212212112211111111111111111111", "positions_angstrom": [[4.465, 8.939, 14.1], [5.083, 2.709, 12.902], [6.509, 2.686, 9.805], [8.991, 2.382, 6.482], [5.299, 9.043, 7.382], [9.316, 6.219, 5.396], [6.85, 2.796, 16.277], [7.561, 6.403, 14.968], [4.609, 7.704, 7.965], [1.006, 5.564, 13.3], [6.98, 3.822, 10.856], [10.298, 2.737, 10.091], [9.418, 9.768, 7.744], [8.387, 7.704, 14.482], [7.322, 5.21, 10.07], [1.983, 6.839, 10.204], [4.04, 5.333, 9.877], [3.86, 3.095, 8.27], [1.38, 1.75, 6.842], [6.755, 5.609, 5.389], [0.337, 4.054, 13.452], [4.44, 7.805, 9.566], [10.026, 8.776, 5.396], [5.055, 3.831, 6.13], [4.039, 7.213, 12.021], [8.46, 1.024, 10.238], [8.08, 2.36, 7.836], [3.585, 6.78, 10.48], [0.394, 6.81, 10.554], [10.075, 1.223, 12.314], [10.437, 7.407, 7.594], [8.276, 3.239, 11.708], [5.292, 5.45, 6.063], [2.692, 6.386, 6.414], [1.331, 2.333, 9.781], [8.342, 5.941, 9.022], [3.942, 6.471, 15.26], [9.852, 5.855, 9.752], [0.071, 2.704, 6.755], [8.96, 0.892, 5.778], [2.029, 3.802, 9.815], [9.32, 2.053, 11.194], [10.214, 9.641, 15.518], [9.25, 9.091, 14.345], [9.948, 10.167, 6.246], [8.339, 5.241, 7.582], [8.464, 3.611, 5.564], [7.453, 1.563, 9.086], [5.94, 9.695, 16.21], [10.054, 9.021, 12.95], [5.789, 3.886, 11.957], [4.161, 2.634, 6.748], [5.199, 0.071, 7.897], [8.218, 5.172, 5.962], [0.951, 0.298, 6.243], [2.693, 2.35, 6.076], [10.4, 7.28, 5.963], [2.547, 5.174, 7.507], [3.906, 0.121, 8.875], [10.422, 8.407, 10.062], [8.208, 7.57, 8.863], [5.4, 6.366, 7.43], [3.919, 6.022, 5.379], [6.625, 0.3, 8.604], [1.715, 1.569, 8.405], [1.764, 1.191, 10.853], [4.995, 1.237, 6.77], [9.597, 8.398, 8.594], [3.162, 4.442, 8.834], [3.12, 7.67, 7.308], [1.366, 6.71, 5.562], [4.038, 8.847, 12.546], [3.841, 1.979, 12.197], [1.817, 9.755, 23.616], [1.818, 6.257, 23.621], [0.134, 4.235, 17.696], [4.036, 4.651, 19.562], [1.815, 2.755, 23.617], [6.633, 9.708, 18.275], [7.8, 7.799, 18.393], [4.033, 1.037, 19.449], [2.916, 6.26, 19.413], [0.131, 0.966, 17.742], [5.494, 6.266, 19.974], [8.185, 2.632, 19.444], [4.222, 4.507, 21.607], [0.789, 6.072, 14.809], [9.472, 4.513, 21.606], [2.968, 8.006, 23.192], [2.783, 9.742, 19.753], [0.182, 9.851, 19.94], [9.475, 8.005, 21.608], [2.938, 8.528, 17.472], [2.964, 1.006, 23.189], [6.743, 1.008, 21.804], [10.48, 4.402, 15.672], [0.382, 9.755, 22.087], [5.633, 6.257, 22.091], [3.852, 8.023, 19.456], [9.46, 8.112, 19.455], [9.468, 1.012, 21.604], [1.497, 4.507, 21.802], [9.508, 9.759, 23.555], [9.506, 2.76, 23.557], [6.54, 6.764, 16.157], [9.51, 6.257, 23.563], [6.655, 5.609, 13.861], [0.151, 8.261, 17.951], [1.477, 9.705, 18.164], [9.523, 4.365, 19.437], [6.747, 4.508, 21.801], [5.313, 2.801, 20.0], [0.238, 2.674, 19.843], [5.322, 9.757, 19.915], [4.218, 1.007, 21.607], [7.069, 6.257, 23.62], [4.259, 9.758, 23.565], [2.698, 0.936, 17.84], [6.574, 2.888, 18.194], [8.214, 1.008, 23.189], [2.88, 3.036, 19.202], [4.259, 6.254, 23.56], [8.218, 8.006, 23.191], [1.502, 8.006, 21.801], [2.964, 4.505, 23.191], [7.066, 2.759, 23.618], [6.749, 8.006, 21.803], [5.629, 2.758, 22.091], [7.068, 9.756, 23.618], [9.27, 0.918, 19.425], [10.188, 6.221, 19.941], [5.63, 9.756, 22.092], [7.878, 4.854, 18.414], [8.104, 9.82, 19.793], [0.379, 2.757, 22.088], [5.286, 7.977, 18.039], [8.216, 4.508, 23.19], [1.493, 1.006, 21.8], [1.456, 2.556, 17.892], [0.381, 6.258, 22.091], [5.27, 4.533, 17.964], [6.508, 6.264, 18.119], [4.224, 8.012, 21.61], [4.256, 2.756, 23.559], [6.198, 1.741, 13.537], [0.322, 6.466, 12.12], [9.469, 2.643, 15.303], [4.4, 3.588, 14.088], [2.256, 2.993, 13.702], [5.079, 9.808, 11.786], [6.126, 10.312, 14.404], [8.619, 5.229, 15.413], [9.24, 0.786, 16.066], [5.56, 1.071, 18.174], [2.581, 9.455, 12.04], [4.501, 5.649, 13.74], [7.586, 3.408, 14.478], [8.1, 10.301, 14.401], [4.428, 8.128, 16.139], [8.093, 0.569, 17.65], [3.698, 0.415, 10.794], [0.577, 10.044, 11.755], [2.546, 5.11, 12.962], [1.678, 3.106, 15.864]]}, "structure_after_r2SCAN": {"cell_angstrom": [10.5, 10.5, 29.0], "elements": "O Si O Si O O O Si Si Si Si O O O O O O O Si O O O O O O O O Si Si O O O Si Si Si Si O O O O O Si O Si Si O O Si O O O Si Si Si O O Si O O O O O O O O O O Si Si O O Si O O O O Hf O Hf O Hf O O O O O O O Hf O O O O Hf O Hf Hf Hf Hf Hf O O O O O O O O Hf Hf O O O O O O O O Hf Hf O O Hf O Hf O O Hf O Hf O Hf O O Hf O Hf O Hf Hf O Hf O O O O O O Gd O Sc O Sc O O Sc Gd O Sc O Sc Sc O O", "tags": "11100011011101111000110011011101001011001111000111100000000100000100000112211211111112122112122122112222121111211122211212222222211211212212112211111111111111111111", "positions_angstrom": [[4.268, 9.005, 14.047], [4.907, 2.781, 12.815], [6.474, 2.696, 9.768], [8.991, 2.382, 6.482], [5.299, 9.043, 7.382], [9.316, 6.219, 5.396], [6.644, 2.952, 16.155], [7.358, 6.573, 14.862], [4.609, 7.704, 7.965], [0.881, 5.688, 13.272], [6.9, 3.853, 10.82], [10.246, 2.801, 10.066], [9.418, 9.768, 7.744], [8.146, 7.905, 14.387], [7.282, 5.227, 10.03], [1.961, 6.818, 10.13], [4.033, 5.328, 9.879], [3.86, 3.095, 8.27], [1.38, 1.75, 6.842], [6.755, 5.609, 5.389], [0.144, 4.214, 13.369], [4.431, 7.792, 9.56], [10.026, 8.776, 5.396], [5.055, 3.831, 6.13], [3.953, 7.236, 11.993], [8.452, 1.066, 10.264], [8.08, 2.36, 7.836], [3.551, 6.776, 10.459], [0.384, 6.847, 10.518], [10.086, 1.372, 12.346], [10.437, 7.407, 7.594], [8.2, 3.298, 11.68], [5.292, 5.45, 6.063], [2.692, 6.386, 6.414], [1.271, 2.361, 9.756], [8.342, 5.941, 9.022], [3.704, 6.556, 15.242], [9.848, 5.861, 9.743], [0.071, 2.704, 6.755], [8.96, 0.892, 5.778], [2.002, 3.809, 9.784], [9.286, 2.14, 11.212], [10.098, 9.822, 15.326], [9.065, 9.255, 14.225], [9.948, 10.167, 6.246], [8.339, 5.241, 7.582], [8.464, 3.611, 5.564], [7.442, 1.571, 9.094], [5.738, 9.835, 16.09], [9.792, 9.125, 12.788], [5.688, 3.934, 11.892], [4.161, 2.634, 6.748], [5.199, 0.071, 7.897], [8.218, 5.172, 5.962], [0.951, 0.298, 6.243], [2.693, 2.35, 6.076], [10.4, 7.28, 5.963], [2.547, 5.174, 7.507], [3.906, 0.121, 8.875], [10.433, 8.437, 10.026], [8.208, 7.57, 8.863], [5.4, 6.366, 7.43], [3.919, 6.022, 5.379], [6.625, 0.3, 8.604], [1.715, 1.569, 8.405], [1.654, 1.186, 10.799], [4.995, 1.237, 6.77], [9.597, 8.398, 8.594], [3.162, 4.442, 8.834], [3.12, 7.67, 7.308], [1.366, 6.71, 5.562], [3.908, 8.863, 12.498], [3.694, 2.063, 12.058], [1.567, 9.927, 23.441], [1.568, 6.429, 23.446], [-0.115, 4.384, 17.584], [3.806, 4.826, 19.4], [1.565, 2.926, 23.442], [6.41, 9.865, 18.145], [7.566, 7.955, 18.255], [3.816, 1.202, 19.296], [2.703, 6.436, 19.245], [-0.091, 1.139, 17.618], [5.26, 6.414, 19.822], [7.958, 2.78, 19.265], [3.972, 4.679, 21.432], [0.63, 6.216, 14.76], [9.221, 4.685, 21.431], [2.717, 8.178, 23.017], [2.545, 9.918, 19.629], [-0.064, 10.025, 19.789], [9.225, 8.177, 21.432], [2.709, 8.723, 17.361], [2.714, 1.177, 23.014], [6.492, 1.18, 21.628], [10.267, 4.57, 15.597], [0.131, 9.927, 21.912], [5.382, 6.429, 21.916], [3.611, 8.203, 19.324], [9.223, 8.276, 19.294], [9.218, 1.184, 21.429], [1.247, 4.679, 21.627], [9.258, 9.931, 23.38], [9.256, 2.931, 23.382], [6.319, 6.914, 16.039], [9.26, 6.429, 23.388], [6.463, 5.773, 13.747], [-0.105, 8.49, 17.789], [1.246, 9.896, 18.056], [9.27, 4.533, 19.3], [6.496, 4.68, 21.626], [5.079, 2.978, 19.829], [-0.005, 2.843, 19.691], [5.08, 9.935, 19.756], [3.968, 1.178, 21.432], [6.819, 6.428, 23.445], [4.009, 9.93, 23.39], [2.461, 1.115, 17.708], [6.336, 3.075, 18.063], [7.963, 1.179, 23.014], [2.656, 3.207, 19.068], [4.009, 6.426, 23.385], [7.968, 8.178, 23.016], [1.252, 8.178, 21.626], [2.714, 4.676, 23.016], [6.815, 2.931, 23.443], [6.499, 8.177, 21.628], [5.378, 2.93, 21.916], [6.818, 9.927, 23.442], [9.024, 1.068, 19.283], [9.938, 6.392, 19.765], [5.38, 9.928, 21.917], [7.631, 5.022, 18.302], [7.858, 9.982, 19.652], [0.129, 2.929, 21.913], [5.064, 8.138, 17.929], [7.966, 4.679, 23.015], [1.243, 1.178, 21.625], [1.213, 2.727, 17.813], [0.131, 6.43, 21.916], [5.047, 4.708, 17.812], [6.275, 6.432, 18.0], [3.974, 8.184, 21.435], [4.005, 2.928, 23.384], [6.012, 1.798, 13.428], [0.28, 6.64, 12.09], [9.283, 2.823, 15.199], [4.211, 3.63, 14.005], [2.002, 3.026, 13.656], [4.975, 9.829, 11.768], [5.965, 10.378, 14.271], [8.436, 5.416, 15.297], [9.074, 0.954, 15.954], [5.35, 1.241, 18.037], [2.464, 9.452, 11.964], [4.314, 5.708, 13.749], [7.395, 3.555, 14.34], [7.945, 10.483, 14.288], [4.2, 8.26, 16.06], [7.887, 0.679, 17.498], [3.604, 0.452, 10.776], [0.476, 10.101, 11.718], [2.395, 5.182, 12.92], [1.461, 3.271, 15.785]]}, "run_times": ["melt and quench of 2 cells with the learned potential PET-MAD, 64 runs (164 atoms): 2,049 to 6,253 s each on 4 vCPUs (AMD EPYC, Intel Xeon).", "r²SCAN relaxation in VASP, 128 runs (164 atoms): 1,185 to 4,456 s each on 16 vCPUs (AMD EPYC, Intel Xeon).", "HSE06 single point in VASP, 4 runs (164 atoms): 1,251 to 1,996 s each on 16 vCPUs (AMD EPYC, Intel Xeon)."]}